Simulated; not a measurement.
{"formula": "C14H15ClCuN2O7", "space_group": "P-1", "property": "orbital make-up of the electronic states", "method": {"name": "r²SCAN+rVV10, with Löwdin's projections of the states", "program": "our DFT code", "known_error": "In our tests on 61 crystals, our DFT code and VASP agreed within 0.05 eV on a centre and 1 point on a share nine times in ten, but another choice of orbitals often changes a share by 10 to 60% of itself, and typically moves a centre by 0.1 eV, or by 0.3 for an early metal's d and 0.7 for a metal's p."}, "notes": ["Our DFT code projects the states on free atoms' orbitals, made orthogonal by Löwdin's method, and our own script averages over energy, so counts and shares are approximate.", "A shell's centre is the mean energy of the middle 80% of its filled states, over all its element's atoms, and its marks are the means around their 10% and 90% points. Its count includes its share of the bonds, so a formally empty shell has one too.", "Energies are from the valence-band top, and states are counted down to −12 eV. A shell may have gaps between its marks, so its centre is a mean and needn't be a level. Weight in a distant band can pull a mark far out, and the centre too.", "The shares of the highest filled and the lowest empty state are means over any states that are degenerate with them. Those within 0.3 eV can differ, since a flatter band nearby can outweigh that state.", "The rest of the states lies in shells that aren't named, such as most elements' outer s, or in no orbital, as between the atoms. Most metals' empty p shells aren't projected on, so their neighbours' counts and shares take in part of that weight.", "The remaining notes are on the crystal's structure and ground state.", "r²SCAN binds monovalent Cu in oxides too weakly against divalent Cu and the metal, by about 0.1 eV for each Cu atom in our test against measurement. So it makes Cu₂O unstable against CuO and Cu, though the real one is stable. r²SCAN binds monovalent Cu in halides too weakly against divalent Cu and the metal, by 0.3 to 0.5 eV for each Cu atom in our tests against measurement. So it makes the real CuCl, CuBr and CuI unstable, and halides with less Cu too stable.", "Without a U, the gap in r²SCAN+rVV10 of a compound with moments on an open d shell can be several times too narrow.", "r²SCAN+rVV10 can choose the wrong magnetic order, or give one to a crystal that really has none."], "caution": "Some of these results are doubtful; see the notes after them.", "structure": {"cell": {"a": 7.659, "b": 8.895, "c": 11.289, "alpha": 83.29, "beta": 79.71, "gamma": 81.35}, "sites": [["N", "2i", 0.0766, 0.3499, 0.3833], ["N", "2i", 0.095, 0.3594, 0.8681], ["H", "2i", 0.0255, 0.8297, 0.1432], ["H", "2i", 0.0869, 0.7627, 0.7952], ["H", "2i", 0.1448, 0.8288, 0.369], ["H", "2i", 0.1591, -0.0005, 0.996], ["H", "2i", 0.256, 0.6383, 0.9557], ["H", "2i", 0.3012, 0.5582, 0.4478], ["H", "2i", 0.3223, 0.3899, 0.6319], ["H", "2i", 0.3262, 0.6627, 0.5664], ["H", "2i", 0.3409, 0.3011, 0.3069], ["H", "2i", 0.3529, 0.5927, 0.8078], ["H", "2i", 0.4072, 0.09, 0.4635], ["H", "2i", 0.4144, 0.3856, 0.0289], ["H", "2i", 0.412, 0.9038, 0.7927], ["H", "2i", 0.4334, 0.1536, 0.6666], ["H", "2i", 0.4597, 0.7432, 0.2794], ["Cu", "2i", 0.0207, 0.5059, 0.2535], ["C", "2i", 0.0342, 0.8027, 0.4392], ["C", "2i", 0.0594, 0.685, 0.5298], ["C", "2i", 0.0749, 0.2114, 0.8969], ["C", "2i", 0.1358, 0.1168, 0.5614], ["C", "2i", 0.1751, 0.1187, 0.9739], ["C", "2i", 0.1769, 0.9974, 0.6624], ["C", "2i", 0.2153, 0.4205, 0.914], ["C", "2i", 0.2384, 0.5917, 0.5375], ["C", "2i", 0.2336, 0.5854, 0.8777], ["C", "2i", 0.2387, 0.2681, 0.3807], ["C", "2i", 0.2736, 0.1515, 0.4682], ["C", "2i", 0.2996, 0.1812, 0.0227], ["C", "2i", 0.3206, 0.3334, 0.9915], ["C", "2i", 0.404, 0.0857, 0.1106], ["O", "2i", 0.0555, 0.9257, 0.7189], ["O", "2i", 0.0761, 0.6568, 0.835], ["O", "2i", 0.2108, 0.4626, 0.621], ["O", "2i", 0.3379, 0.9815, 0.6815], ["O", "2i", 0.376, 0.9565, 0.1493], ["O", "2i", 0.4754, 0.2542, 0.6546], ["O", "2i", 0.4736, 0.8423, 0.8596], ["Cl", "2i", 0.2907, 0.5859, 0.202]], "relaxed_in": "r²SCAN+rVV10", "starting_structure": "a measured one from the Crystallography Open Database"}, "values": {"filled_shells": {"N 2p": {"electrons_per_atom": 3.6, "centre_eV": -5.21, "lower_mark_eV": -10.4, "upper_mark_eV": -1.8}, "H 1s": {"electrons_per_atom": 0.6, "centre_eV": -6.17, "lower_mark_eV": -9.8, "upper_mark_eV": -2.6}, "Cu 3d": {"electrons_per_atom": 9.3, "centre_eV": -1.97, "lower_mark_eV": -4.2, "upper_mark_eV": -0.3}, "C 2p": {"electrons_per_atom": 2.6, "centre_eV": -5.36, "lower_mark_eV": -9.7, "upper_mark_eV": -1.5}, "O 2p": {"electrons_per_atom": 4.7, "centre_eV": -3.91, "lower_mark_eV": -8.1, "upper_mark_eV": -1.0}, "Cl 3p": {"electrons_per_atom": 5.6, "centre_eV": -1.58, "lower_mark_eV": -3.3, "upper_mark_eV": -0.4}}, "shares_within_0.3_eV_of_the_valence_band_top_percent": {"Cu 3d": 42, "Cl 3p": 20, "O 2p": 16, "N 2p": 10, "C 2p": 5, "H 1s": 3, "the rest": 5}, "shares_within_0.3_eV_of_the_conduction_band_bottom_percent": {"Cu 3d": 57, "N 2p": 13, "Cl 3p": 11, "O 2p": 5, "C 2p": 3, "H 1s": 2, "the rest": 8}, "shares_of_the_highest_filled_state_percent": {"Cu 3d": 51, "O 2p": 22, "Cl 3p": 19, "C 2p": 4, "H 1s": 2, "the rest": 2}, "shares_of_the_lowest_empty_state_percent": {"Cu 3d": 57, "N 2p": 13, "Cl 3p": 11, "O 2p": 5, "C 2p": 3, "H 1s": 2, "the rest": 8}, "other_spins_edge_below_the_valence_band_top_eV": 0.03, "other_spins_edge_above_the_conduction_band_bottom_eV": 1.08, "top_and_bottom_have_opposite_spins": false}, "ground_state": {"method": "r²SCAN+rVV10", "program": "our DFT code", "energy_above_hull_meV_per_atom": 201, "magnetic_order": "ferromagnetic", "kind_of_order_is_decided_in_this_method": false}, "notes_on_the_results": {"notes": ["What a shell has below the lowest energy that is counted, as in the 2s bands of N, O and F, is left out, so its count can be short. That limit may run through a band here, so the marks and centres of N 2p may depend on it.", "The remaining notes are on the crystal's structure and ground state.", "Its volume ends 5% smaller than in the measured structure from which it began. The calculation leaves out thermal and zero-point expansion.", "The magnetic order is undecided, since the lowest states are too close to rank with confidence."]}, "run_times": {"this_property": ["Our DFT code, r²SCAN+rVV10 single point with density of states (80 atoms, 36 k-points, 280-point k-mesh for the density of states, spin-polarised): 13 min on 16 vCPUs (Intel Xeon)."]}}